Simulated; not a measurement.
{"material": "amorphous SiO₂/largely crystalline HfO₂ with an oxide layer of 75% Ac and 25% Pm", "family": "dipole layers between amorphous silica and largely crystalline hafnia", "design": {"dopant": "Ac", "codopant": "Pm", "share": 25}, "added_cations_1e14_per_cm2": {"Ac": 5.44, "Pm": 1.81}, "method": "Learned potentials made this structure. NEP89 quenched the two films, and PET-MAD relaxed them, and then, with every mass set to 25 u, melted the middle of the stack at 5000 K, held it at 3200 K for 4.5 ps, cooled it to 1400 K in 9 ps and then to 100 K, and relaxed it. r²SCAN in our DFT code at 500 eV (PAW, Γ point, dipole correction) then relaxed it for up to 12 steps, towards 0.12 eV/Å. Atoms tagged 0 stayed where the potentials put them, and those tagged 2 moved as one body. The undoped stacks' and crystalline oxides' values were calculated beforehand in our DFT code, with the same PAW files. A threshold shift is the vacuum step of a blank, which is the same stack with a layer of HfO₂, less this stack's. The learned potential is poor for open 4f shells, so it melted La in place of Pm, and only the DFT relaxation tells the two apart. There Pm is trivalent, with its 4f electrons held in the core, so their levels are left out of the gap.", "check_against_measurements": "This method missed its check: for six elements, differences between mean shifts were 0.32 V off, where 0.25 was allowed and predicting no change gives 0.44. That supports a large change's direction, and not its size. The other quantities are unchecked. No measured shift was compared for Ac. No measured shift was compared for Pm.", "limits": "There is no silicon channel, gate metal or fixed charge, and the layer was put at the interface by hand. The potentials have no explicit long-range electrostatics. PET-MAD's energies favour large dipoles more than r²SCAN's do, so it probably exaggerates differences between layers. The slab's free faces can set its gap. The melt's height is fixed by an assumed volume for each oxide, which the added thickness mostly repeats.", "note": "This is one small glass. Its step scatters from glass to glass by 0.6 to 1.2 V, depending on the layer, so only the mean of many is a prediction. A state's shares are as our DFT code divides it among the atoms, and another division would give other shares.", "caution": "Some of these results are doubtful; see the notes after them.", "zero_of_the_shifts": "The blank only adds HfO₂ to HfO₂, which should shift nothing, yet its vacuum step lies 0.26 ± 0.05 V from that of the stack with no layer, for an unknown cause. So the zero of these shifts is unsure by about that much, and those from the blank were mostly more negative than the measured ones.", "threshold_shift_of_all_cells_V": {"mean": -0.536, "standard_error": 0.059, "cells": 127, "mean_from_the_stack_with_no_layer": -0.267}, "r2SCAN": {"vacuum_step_hafnia_less_silica_eV": -1.689, "slab_gap_eV": 4.02, "highest_filled_state_shares": {"Si": 0.02, "O": 0.96, "Hf": 0.0, "Ac": 0.01, "Pm": 0.01}, "lowest_empty_state_shares": {"Si": 0.01, "O": 0.44, "Hf": 0.55, "Ac": 0.01, "Pm": 0.0}, "threshold_shift_V": 0.271, "largest_force_left_eV_per_angstrom": 0.296, "dopants": {"Ac": {"effective_coordination_number": 5.68, "oxygen_bond_angstrom": 2.561, "share_of_its_oxygens_on_Si": 0.73, "share_of_its_oxygens_on_Hf": 0.27}, "Pm": {"effective_coordination_number": 5.44, "oxygen_bond_angstrom": 2.364, "share_of_its_oxygens_on_Si": 0.75, "share_of_its_oxygens_on_Hf": 0.42}}, "Si_O_Si_bridges": 37, "oxygens_on_one_Si": 22, "O_O_bonds": 0}, "structure_from_the_learned_potentials": {"cell_angstrom": [10.5, 10.5, 30.0], "elements": "Si O O Si Si Si Si O O Si Si O Si O O O O O O Si O O Si O O O O Si O Si O Si O O O O O O Si O O O Si O Si O Si Si O Si O Si Si O O Si O O O O O O O Si O Si O O O O O O O O O Hf Hf Hf O O O Hf O Hf O Hf O Hf Hf Hf O O O Hf O O Hf Hf O O Hf Hf O O O Hf O O Hf O O Hf O O O O O Hf Hf O O Hf O O Hf O O Hf Hf O O O O O O O O O O O Hf O O O O O Ac O O O Ac O Pm Ac O O O O Ac Ac O Pm O Ac", "tags": "00011000001101010111011001100101111101110100111110001101111001001010101012121222221222212211211211212121112211121121212211221222211121121121112211111111111111111111", "positions_angstrom": [[0.76, 0.581, 5.953], [4.452, 4.374, 8.119], [8.65, 3.185, 6.842], [4.663, 3.982, 12.026], [9.549, 5.278, 10.379], [4.683, 7.5, 6.652], [5.706, 1.906, 6.045], [0.191, 9.733, 6.66], [2.17, 0.05, 5.3], [8.631, 1.666, 6.253], [2.783, 7.074, 10.646], [1.612, 8.121, 10.194], [9.533, 9.768, 7.802], [9.954, 9.747, 18.847], [4.379, 6.017, 6.04], [9.933, 8.661, 11.6], [1.183, 1.844, 6.878], [0.093, 4.996, 11.562], [8.053, 4.97, 10.976], [7.403, 5.224, 12.459], [5.341, 3.475, 5.781], [5.499, 9.73, 9.055], [7.024, 6.488, 16.3], [3.704, 10.429, 7.555], [3.813, 7.754, 8.008], [3.358, 1.08, 12.397], [1.739, 0.271, 15.167], [9.352, 4.511, 7.446], [2.787, 3.875, 6.142], [9.306, 0.402, 16.423], [4.206, 8.718, 5.662], [0.986, 9.348, 15.202], [10.219, 9.61, 9.256], [0.163, 9.127, 13.81], [7.849, 8.538, 19.771], [8.109, 9.776, 13.099], [7.197, 1.58, 5.502], [5.822, 0.084, 11.873], [3.224, 4.386, 9.238], [7.836, 6.686, 12.96], [8.646, 0.603, 7.495], [3.726, 3.964, 10.711], [1.56, 3.396, 7.089], [2.054, 3.38, 8.635], [0.01, 8.28, 10.139], [1.0, 4.301, 17.407], [9.673, 9.826, 12.72], [4.691, 1.161, 11.524], [4.304, 7.788, 10.545], [7.62, 7.162, 7.801], [9.89, 1.242, 5.26], [4.726, 0.668, 8.585], [5.105, 8.147, 9.146], [5.541, 2.599, 11.775], [8.622, 8.436, 7.798], [1.874, 4.437, 16.02], [6.582, 7.284, 9.207], [4.218, 1.298, 9.949], [3.785, 3.822, 13.361], [9.582, 4.357, 9.042], [0.354, 4.46, 6.81], [3.085, 5.493, 16.117], [4.675, 0.869, 5.326], [4.265, 4.461, 6.494], [7.739, 4.023, 13.495], [3.661, 10.243, 5.93], [9.764, 6.851, 9.826], [8.454, 5.859, 7.217], [1.813, 7.979, 15.247], [5.608, 1.663, 7.662], [5.735, 5.211, 12.194], [6.298, 7.531, 6.914], [10.217, 1.501, 17.153], [6.553, 1.62, 24.738], [5.76, 6.58, 15.297], [5.115, 1.619, 23.212], [3.903, 10.204, 20.623], [10.37, 5.114, 23.208], [6.227, 10.368, 22.925], [8.998, 5.113, 24.676], [3.701, 6.874, 22.733], [10.365, 1.618, 23.209], [2.442, 4.61, 20.226], [5.112, 8.62, 23.218], [3.699, 10.372, 22.73], [7.7, 10.367, 24.31], [8.959, 3.359, 22.725], [3.201, 6.62, 20.625], [7.703, 6.867, 24.31], [7.703, 3.364, 24.308], [6.374, 3.332, 19.987], [2.568, 6.713, 12.187], [3.741, 8.624, 24.69], [0.671, 5.043, 19.262], [1.556, 6.851, 19.361], [8.953, 6.869, 22.726], [1.28, 8.956, 19.394], [9.002, 10.372, 20.544], [1.301, 8.619, 24.737], [4.3, 6.928, 18.964], [2.45, 6.869, 24.315], [8.345, 3.058, 20.545], [6.236, 3.367, 22.917], [9.864, 1.617, 21.039], [2.615, 8.557, 20.869], [4.277, 3.519, 20.544], [0.986, 3.366, 22.917], [6.558, 5.115, 24.738], [5.864, 1.664, 18.736], [4.111, 2.805, 18.699], [5.583, 9.353, 15.091], [2.452, 3.367, 24.311], [7.952, 10.146, 17.058], [4.855, 5.373, 21.082], [0.979, 6.869, 22.924], [2.164, 0.304, 19.8], [0.977, 10.37, 22.924], [9.061, 6.897, 20.648], [2.448, 10.37, 24.314], [8.993, 8.619, 24.681], [10.169, 5.223, 21.05], [8.71, 8.306, 17.73], [3.743, 1.619, 24.686], [3.708, 3.365, 22.729], [6.12, 7.315, 19.764], [6.228, 6.87, 22.927], [1.306, 5.116, 24.737], [10.364, 8.62, 23.21], [5.119, 5.116, 23.213], [9.664, 6.738, 18.683], [7.618, 1.171, 19.912], [10.197, 8.629, 21.095], [8.949, 10.37, 22.723], [8.472, 7.188, 16.013], [4.728, 1.578, 21.082], [6.553, 8.618, 24.74], [4.767, 1.139, 16.785], [9.372, 3.772, 19.036], [1.3, 1.622, 24.739], [5.159, 8.493, 21.092], [6.36, 0.53, 15.81], [5.074, 10.318, 19.029], [3.747, 5.118, 24.682], [8.993, 1.614, 24.683], [10.106, 0.863, 12.479], [0.768, 4.571, 14.829], [0.524, 6.505, 13.345], [7.129, 4.921, 16.655], [6.716, 7.424, 17.705], [7.37, 5.96, 20.413], [6.123, 8.37, 12.97], [7.032, 2.211, 17.201], [7.686, 1.738, 12.807], [1.697, 2.129, 13.486], [6.064, 1.854, 14.411], [2.654, 5.871, 9.543], [2.229, 9.194, 17.693], [10.186, 9.478, 16.256], [3.875, 7.806, 16.563], [5.077, 3.797, 15.484], [2.591, 2.982, 15.735], [8.972, 3.501, 16.67], [8.625, 1.17, 15.158], [2.379, 1.216, 17.49]]}, "structure_after_r2SCAN": {"cell_angstrom": [10.5, 10.5, 30.0], "elements": "Si O O Si Si Si Si O O Si Si O Si O O O O O O Si O O Si O O O O Si O Si O Si O O O O O O Si O O O Si O Si O Si Si O Si O Si Si O O Si O O O O O O O Si O Si O O O O O O O O O Hf Hf Hf O O O Hf O Hf O Hf O Hf Hf Hf O O O Hf O O Hf Hf O O Hf Hf O O O Hf O O Hf O O Hf O O O O O Hf Hf O O Hf O O Hf O O Hf Hf O O O O O O O O O O O Hf O O O O O Ac O O O Ac O Pm Ac O O O O Ac Ac O Pm O Ac", "tags": "00011000001101010111011001100101111101110100111110001101111001001010101012121222221222212211211211212121112211121121212211221222211121121121112211111111111111111111", "positions_angstrom": [[0.76, 0.581, 5.953], [4.452, 4.374, 8.119], [8.65, 3.185, 6.842], [4.642, 3.925, 12.07], [9.549, 5.333, 10.341], [4.683, 7.5, 6.652], [5.706, 1.906, 6.045], [0.191, 9.733, 6.66], [2.17, 0.05, 5.3], [8.631, 1.666, 6.253], [2.764, 7.079, 10.649], [1.689, 8.171, 10.067], [9.533, 9.768, 7.802], [9.875, 9.686, 18.984], [4.379, 6.017, 6.04], [10.097, 8.652, 11.603], [1.183, 1.844, 6.878], [0.053, 5.002, 11.534], [8.011, 5.171, 10.848], [7.48, 5.061, 12.386], [5.341, 3.475, 5.781], [5.501, 9.724, 9.047], [6.914, 6.457, 16.328], [3.704, 10.429, 7.555], [3.813, 7.754, 8.008], [3.109, 1.119, 12.32], [1.482, 0.23, 15.21], [9.352, 4.511, 7.446], [2.787, 3.875, 6.142], [9.062, 0.304, 16.474], [4.206, 8.718, 5.662], [0.745, 9.305, 15.24], [10.209, 9.643, 9.257], [-0.186, 9.044, 13.939], [7.734, 8.626, 19.812], [7.969, 9.633, 12.839], [7.197, 1.58, 5.502], [5.571, -0.026, 12.005], [3.232, 4.381, 9.251], [7.914, 6.421, 13.138], [8.646, 0.603, 7.495], [3.79, 3.958, 10.7], [1.56, 3.396, 7.089], [2.054, 3.38, 8.635], [0.086, 8.301, 10.102], [0.725, 4.23, 17.547], [9.561, 9.769, 12.68], [4.511, 1.093, 11.568], [4.322, 7.74, 10.551], [7.62, 7.162, 7.801], [9.89, 1.242, 5.26], [4.726, 0.668, 8.585], [5.107, 8.139, 9.152], [5.429, 2.48, 11.886], [8.622, 8.436, 7.798], [1.643, 4.36, 16.158], [6.59, 7.288, 9.196], [4.203, 1.27, 9.952], [3.707, 3.86, 13.379], [9.582, 4.357, 9.042], [0.354, 4.46, 6.81], [2.85, 5.434, 16.276], [4.675, 0.869, 5.326], [4.265, 4.461, 6.494], [7.895, 3.691, 13.104], [3.661, 10.243, 5.93], [9.835, 6.885, 9.768], [8.454, 5.859, 7.217], [1.602, 7.958, 15.29], [5.608, 1.663, 7.662], [5.786, 5.09, 12.257], [6.298, 7.531, 6.914], [9.952, 1.439, 17.166], [6.224, 1.457, 24.924], [5.644, 6.505, 15.319], [4.786, 1.456, 23.399], [3.66, 10.058, 20.833], [10.042, 4.951, 23.394], [5.898, 10.205, 23.112], [8.669, 4.95, 24.863], [3.372, 6.711, 22.919], [10.036, 1.455, 23.396], [2.193, 4.454, 20.337], [4.784, 8.457, 23.404], [3.37, 10.209, 22.916], [7.372, 10.204, 24.497], [8.631, 3.196, 22.911], [3.069, 6.492, 20.731], [7.374, 6.704, 24.497], [7.375, 3.201, 24.495], [6.157, 3.158, 20.184], [2.462, 6.776, 12.182], [3.413, 8.461, 24.876], [0.422, 4.958, 19.437], [1.376, 6.71, 19.506], [8.624, 6.706, 22.912], [1.131, 8.794, 19.49], [8.875, 10.235, 20.661], [0.972, 8.456, 24.924], [4.107, 6.93, 19.065], [2.122, 6.706, 24.501], [8.123, 2.881, 20.714], [5.907, 3.204, 23.103], [9.666, 1.501, 21.246], [2.369, 8.411, 21.032], [4.019, 3.328, 20.692], [0.658, 3.203, 23.104], [6.23, 4.952, 24.924], [5.69, 1.459, 18.877], [3.924, 2.568, 18.86], [5.464, 9.276, 15.07], [2.123, 3.203, 24.498], [7.762, 10.064, 17.215], [4.535, 5.129, 21.317], [0.651, 6.705, 23.111], [2.021, 0.161, 19.913], [0.649, 10.207, 23.11], [8.671, 6.816, 20.785], [2.119, 10.207, 24.5], [8.665, 8.456, 24.867], [9.783, 5.098, 21.196], [8.596, 8.234, 17.798], [3.414, 1.456, 24.873], [3.38, 3.202, 22.915], [5.832, 7.8, 19.67], [5.899, 6.706, 23.113], [0.978, 4.953, 24.924], [10.036, 8.456, 23.396], [4.79, 4.953, 23.4], [9.431, 6.652, 18.869], [7.468, 1.035, 20.039], [9.904, 8.466, 21.282], [8.621, 10.206, 22.91], [8.368, 7.164, 16.088], [4.47, 1.405, 21.284], [6.225, 8.455, 24.927], [4.622, 0.709, 17.126], [9.119, 3.629, 19.191], [0.972, 1.459, 24.925], [4.812, 8.302, 21.335], [6.155, 0.406, 15.913], [5.121, 9.948, 19.392], [3.418, 4.954, 24.869], [8.664, 1.45, 24.87], [9.938, 0.829, 12.577], [0.575, 4.495, 14.941], [0.329, 6.471, 13.399], [7.052, 4.887, 16.664], [6.56, 7.435, 17.684], [6.851, 6.301, 20.465], [6.06, 8.137, 12.96], [6.818, 2.135, 17.38], [7.389, 1.493, 12.946], [1.461, 2.183, 13.467], [5.832, 1.827, 14.616], [2.649, 5.856, 9.56], [2.072, 9.07, 17.817], [10.005, 9.414, 16.387], [3.692, 7.767, 16.538], [4.874, 3.858, 15.561], [2.424, 2.932, 15.878], [8.75, 3.401, 16.965], [8.306, 0.932, 15.189], [2.129, 1.122, 17.568]]}, "notes_on_the_results": {"known_limit": "Where our DFT code holds a lanthanide's 4f shell in the core, it uses pslibrary's PAW files with an added f projector. That projector was set by agreement with VASP, so a repeat in VASP isn't wholly independent. "}, "run_times": ["melt and quench of 2 cells with the learned potential PET-MAD, 64 runs (164 atoms): 2,032 to 6,404 s each on 4 vCPUs (AMD EPYC, Intel Xeon).", "r²SCAN relaxation in our DFT code, 127 runs (164 atoms): 385 to 2,608 s each on 16 vCPUs (AMD EPYC, Intel Xeon).", "HSE06 single point in our DFT code, 4 runs (164 atoms): 927 to 1,540 s each on 16 vCPUs (AMD EPYC)."]}